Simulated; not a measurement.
{"material": "amorphous SiO₂/largely crystalline HfO₂ with an oxide layer of 75% Be and 25% Mg", "family": "dipole layers between amorphous silica and largely crystalline hafnia", "design": {"dopant": "Be", "codopant": "Mg", "share": 25}, "added_cations_1e14_per_cm2": {"Be": 5.44, "Mg": 1.81}, "method": "Learned potentials made this structure. NEP89 quenched the two films, and PET-MAD relaxed them, and then, with every mass set to 25 u, melted the middle of the stack at 5000 K, held it at 3200 K for 4.5 ps, cooled it to 1400 K in 9 ps and then to 100 K, and relaxed it. r²SCAN at 500 eV (PAW, Γ point, dipole correction) then relaxed it for up to 12 steps, towards 0.12 eV/Å. Atoms tagged 0 stayed where the potentials put them, and those tagged 2 moved as one body. The undoped stacks' and crystalline oxides' values were calculated beforehand in the DFT code, with the same PAW files. A threshold shift is the vacuum step of a blank, which is the same stack with a layer of HfO₂, less this stack's.", "check_against_measurements": "This method missed its check: for six elements, differences between mean shifts were 0.32 V off, where 0.25 was allowed and predicting no change gives 0.44. That supports a large change's direction, and not its size. The other quantities are unchecked. No measured shift was compared for Be.", "limits": "There is no silicon channel, gate metal or fixed charge, and the layer was put at the interface by hand. The potentials have no explicit long-range electrostatics. PET-MAD's energies favour large dipoles more than r²SCAN's do, so it probably exaggerates differences between layers. The slab's free faces can set its gap. The melt's height is fixed by an assumed volume for each oxide, which the added thickness mostly repeats.", "note": "This is one small glass. Its step scatters from glass to glass by 0.6 to 1.2 V, depending on the layer, so only the mean of many is a prediction. A state's shares are as the DFT code divides it among the atoms, and another division would give other shares.", "zero_of_the_shifts": "The blank only adds HfO₂ to HfO₂, which should shift nothing, yet its vacuum step lies 0.26 ± 0.05 V from that of the stack with no layer, for an unknown cause. So the zero of these shifts is unsure by about that much, and those from the blank were mostly more negative than the measured ones.", "threshold_shift_of_all_cells_V": {"mean": 0.016, "standard_error": 0.08, "cells": 127, "mean_from_the_stack_with_no_layer": 0.277}, "r2SCAN": {"vacuum_step_hafnia_less_silica_eV": -2.834, "slab_gap_eV": 2.354, "highest_filled_state_shares": {"O": 0.95, "Si": 0.03, "Hf": 0.0, "Be": 0.01, "Mg": 0.01}, "lowest_empty_state_shares": {"O": 0.38, "Si": 0.0, "Hf": 0.61, "Be": 0.0, "Mg": 0.0}, "threshold_shift_V": 2.1, "largest_force_left_eV_per_angstrom": 0.112, "dopants": {"Be": {"effective_coordination_number": 3.07, "oxygen_bond_angstrom": 1.582, "share_of_its_oxygens_on_Si": 0.28, "share_of_its_oxygens_on_Hf": 0.83}, "Mg": {"effective_coordination_number": 3.82, "oxygen_bond_angstrom": 2.002, "share_of_its_oxygens_on_Si": 0.38, "share_of_its_oxygens_on_Hf": 0.62}}, "Si_O_Si_bridges": 40, "oxygens_on_one_Si": 16, "O_O_bonds": 0}, "structure_from_the_learned_potentials": {"cell_angstrom": [10.5, 10.5, 28.0], "elements": "O O Si O O O O O O O Si O O O Si Si O O Si Si O O Si Si O O Si O Si Si O Si Si Si Si Si O Si Si O Si O Si O O O O O Si O O O O O O Si O O O O O O O Si O O Si O O O O O O Hf Hf Hf O O O Hf O O O O O Hf O O O Hf Hf Hf O O O Hf O O O O O Hf O O O O O O O Hf O O O O Hf O Hf O O Hf Hf O O O Hf O O O O O Hf O Hf Hf Hf Hf O Hf O O O Hf O Hf Be O O O Mg Be Be O Be O Mg Be Be O O O", "tags": "1010001011010010111101101000001110001111111110101111000010000010000101112211222121112211111212222121121221212212111112122111222222211112111222211111111111111111", "positions_angstrom": [[6.461, 5.95, 11.225], [10.096, 2.97, 6.311], [8.322, 8.918, 11.862], [10.276, 7.886, 8.434], [8.275, 9.634, 7.791], [0.673, 5.413, 7.553], [7.919, 1.722, 9.766], [6.567, 9.819, 5.646], [1.18, 6.256, 9.968], [1.571, 0.389, 12.377], [7.968, 6.648, 6.66], [1.79, 8.165, 17.505], [10.433, 0.871, 7.856], [6.603, 4.826, 8.652], [4.558, 8.01, 13.961], [10.237, 1.318, 6.301], [4.704, 4.117, 18.83], [7.802, 10.438, 12.344], [8.368, 3.748, 13.707], [2.286, 5.42, 10.786], [8.426, 7.992, 5.804], [3.436, 1.996, 11.504], [8.605, 0.845, 13.498], [3.906, 7.888, 8.21], [3.641, 6.259, 11.071], [9.047, 0.356, 5.676], [1.273, 0.52, 8.686], [5.052, 3.951, 6.83], [8.095, 9.594, 6.178], [8.754, 8.41, 8.743], [10.227, 2.129, 10.934], [3.656, 7.87, 11.163], [3.196, 2.605, 9.99], [2.573, 0.771, 6.147], [4.541, 2.48, 7.281], [5.128, 10.182, 6.311], [0.794, 10.225, 9.982], [2.694, 1.489, 12.878], [6.758, 6.318, 12.75], [5.522, 6.578, 13.954], [6.71, 4.548, 10.302], [4.644, 8.357, 12.371], [0.642, 5.293, 13.385], [2.76, 4.138, 9.999], [1.615, 4.994, 12.18], [2.347, 10.496, 7.582], [1.186, 4.898, 14.875], [4.578, 6.407, 8.061], [9.071, 2.8, 10.005], [9.835, 9.025, 12.351], [5.727, 3.46, 10.92], [8.248, 4.099, 10.755], [7.896, 7.128, 8.229], [5.435, 1.147, 6.993], [3.135, 2.264, 6.485], [9.962, 4.317, 7.273], [7.589, 7.721, 12.71], [4.354, 2.448, 8.888], [2.32, 7.533, 7.971], [6.473, 6.124, 6.303], [8.878, 5.3, 6.55], [1.109, 0.936, 5.466], [4.093, 8.473, 9.729], [0.96, 6.769, 8.446], [9.624, 3.639, 8.72], [4.681, 8.892, 7.196], [5.628, 5.337, 7.454], [1.932, 1.849, 9.35], [3.78, 10.468, 5.387], [7.401, 5.034, 13.553], [1.947, 2.604, 13.752], [8.299, 8.713, 10.277], [5.773, 5.764, 20.602], [7.028, 2.262, 22.184], [0.404, 2.799, 14.99], [4.863, 0.473, 15.504], [8.496, 5.766, 20.789], [5.774, 2.262, 20.602], [5.736, 0.513, 22.558], [1.079, 8.985, 13.061], [5.734, 7.519, 22.558], [4.024, 9.653, 17.162], [7.0, 7.778, 18.687], [0.461, 6.882, 13.666], [0.481, 4.014, 22.55], [9.612, 7.514, 21.077], [8.693, 3.292, 15.241], [9.983, 7.432, 18.987], [5.305, 9.129, 14.814], [1.357, 6.964, 15.641], [7.933, 1.482, 16.448], [7.03, 9.261, 22.184], [7.443, 2.723, 17.927], [3.248, 2.265, 20.798], [5.776, 9.259, 20.6], [9.61, 4.014, 21.076], [0.482, 0.514, 22.551], [4.384, 7.585, 18.662], [8.498, 9.263, 20.79], [4.114, 1.871, 17.046], [6.708, 0.09, 17.358], [4.36, 7.517, 21.088], [10.193, 6.226, 16.754], [8.177, 7.512, 22.607], [2.922, 4.014, 22.61], [1.907, 3.864, 18.814], [5.734, 4.016, 22.559], [2.247, 5.707, 17.12], [8.175, 4.014, 22.602], [1.773, 9.263, 22.184], [6.378, 1.63, 15.209], [0.48, 7.514, 22.551], [4.593, 0.516, 19.086], [8.506, 10.45, 14.92], [5.784, 5.909, 18.279], [4.884, 5.214, 16.504], [0.655, 2.114, 18.332], [0.524, 5.758, 20.594], [10.012, 1.681, 16.646], [1.774, 5.762, 22.182], [7.029, 5.764, 22.183], [1.871, 0.447, 18.292], [1.676, 2.821, 16.591], [9.394, 9.025, 17.009], [9.611, 0.515, 21.078], [3.246, 9.267, 20.798], [2.922, 0.515, 22.613], [3.246, 5.766, 20.796], [0.521, 2.262, 20.596], [8.177, 0.513, 22.605], [4.362, 0.515, 21.089], [9.867, 0.538, 18.986], [8.457, 7.202, 17.4], [0.382, 9.355, 18.459], [5.71, 9.339, 18.486], [4.362, 4.017, 21.087], [9.816, 3.961, 18.76], [3.287, 3.911, 17.27], [6.812, 6.808, 16.309], [0.523, 9.259, 20.596], [8.494, 2.263, 20.79], [1.775, 2.264, 22.182], [2.92, 7.514, 22.611], [0.695, 5.545, 18.469], [0.596, 0.868, 11.021], [3.068, 7.649, 14.561], [0.562, 8.97, 15.079], [7.83, 2.314, 13.036], [5.642, 2.214, 18.59], [3.299, 8.357, 17.704], [8.297, 3.945, 18.242], [3.738, 0.776, 13.917], [9.694, 9.558, 15.559], [10.099, 1.366, 13.745], [6.754, 1.896, 11.231], [5.782, 6.035, 15.51], [3.447, 0.567, 17.941], [7.692, 5.333, 18.194], [2.195, 8.256, 11.677], [9.878, 4.238, 13.26]]}, "structure_after_r2SCAN": {"cell_angstrom": [10.5, 10.5, 28.0], "elements": "O O Si O O O O O O O Si O O O Si Si O O Si Si O O Si Si O O Si O Si Si O Si Si Si Si Si O Si Si O Si O Si O O O O O Si O O O O O O Si O O O O O O O Si O O Si O O O O O O Hf Hf Hf O O O Hf O O O O O Hf O O O Hf Hf Hf O O O Hf O O O O O Hf O O O O O O O Hf O O O O Hf O Hf O O Hf Hf O O O Hf O O O O O Hf O Hf Hf Hf Hf O Hf O O O Hf O Hf Be O O O Mg Be Be O Be O Mg Be Be O O O", "tags": "1010001011010010111101101000001110001111111110101111000010000010000101112211222121112211111212222121121221212212111112122111222222211112111222211111111111111111", "positions_angstrom": [[6.487, 6.135, 11.115], [10.096, 2.97, 6.311], [8.25, 9.121, 11.798], [10.276, 7.886, 8.434], [8.275, 9.634, 7.791], [0.673, 5.413, 7.553], [7.768, 1.876, 9.716], [6.567, 9.819, 5.646], [1.175, 6.283, 9.975], [1.59, 0.584, 12.263], [7.968, 6.648, 6.66], [1.77, 8.427, 17.344], [10.433, 0.871, 7.856], [6.603, 4.826, 8.652], [4.573, 8.222, 13.858], [10.237, 1.318, 6.301], [4.702, 4.408, 18.637], [7.694, 10.652, 12.19], [8.367, 3.96, 13.498], [2.342, 5.486, 10.741], [8.426, 7.992, 5.804], [3.518, 2.125, 11.47], [8.624, 1.057, 13.273], [3.906, 7.888, 8.21], [3.671, 6.37, 11.011], [9.047, 0.356, 5.676], [1.273, 0.52, 8.686], [5.052, 3.951, 6.83], [8.095, 9.594, 6.178], [8.754, 8.41, 8.743], [10.1, 2.16, 10.914], [3.646, 7.983, 11.101], [3.19, 2.665, 9.957], [2.573, 0.771, 6.147], [4.541, 2.48, 7.281], [5.128, 10.182, 6.311], [0.753, 10.255, 9.986], [2.725, 1.64, 12.809], [6.741, 6.515, 12.638], [5.488, 6.763, 13.81], [6.705, 4.668, 10.296], [4.63, 8.559, 12.27], [0.637, 5.494, 13.226], [2.773, 4.202, 9.926], [1.732, 5.082, 12.168], [2.347, 10.496, 7.582], [1.117, 5.122, 14.739], [4.578, 6.407, 8.061], [8.973, 2.872, 9.986], [9.733, 9.343, 12.347], [5.699, 3.647, 10.975], [8.246, 4.228, 10.739], [7.896, 7.128, 8.229], [5.435, 1.147, 6.993], [3.135, 2.264, 6.485], [9.962, 4.317, 7.273], [7.54, 7.934, 12.668], [4.354, 2.448, 8.888], [2.32, 7.533, 7.971], [6.473, 6.124, 6.303], [8.878, 5.3, 6.55], [1.109, 0.936, 5.466], [4.107, 8.567, 9.678], [0.96, 6.769, 8.446], [9.624, 3.639, 8.72], [4.681, 8.892, 7.196], [5.628, 5.337, 7.454], [1.903, 1.848, 9.428], [3.78, 10.468, 5.387], [7.399, 5.255, 13.456], [2.009, 2.76, 13.693], [8.297, 8.756, 10.254], [5.773, 6.076, 20.379], [7.028, 2.574, 21.961], [0.399, 3.012, 14.818], [4.921, 0.692, 15.367], [8.496, 6.078, 20.566], [5.774, 2.575, 20.379], [5.736, 0.825, 22.336], [1.044, 9.208, 12.872], [5.734, 7.831, 22.335], [3.988, 9.929, 16.981], [6.987, 8.073, 18.465], [0.473, 7.093, 13.459], [0.481, 4.327, 22.327], [9.612, 7.827, 20.854], [8.703, 3.526, 15.045], [9.949, 7.744, 18.776], [5.354, 9.314, 14.716], [1.35, 7.208, 15.444], [7.934, 1.753, 16.213], [7.03, 9.573, 21.961], [7.449, 2.995, 17.703], [3.248, 2.577, 20.575], [5.777, 9.572, 20.377], [9.611, 4.326, 20.853], [0.482, 0.826, 22.328], [4.373, 7.866, 18.445], [8.498, 9.576, 20.567], [4.099, 2.15, 16.846], [6.654, 0.357, 17.094], [4.36, 7.829, 20.865], [10.181, 6.508, 16.573], [8.178, 7.825, 22.384], [2.923, 4.327, 22.387], [1.914, 4.171, 18.629], [5.735, 4.329, 22.336], [2.255, 5.991, 16.914], [8.176, 4.327, 22.379], [1.773, 9.575, 21.961], [6.365, 1.918, 15.003], [0.481, 7.826, 22.328], [4.598, 0.819, 18.863], [8.49, 10.693, 14.715], [5.787, 6.191, 18.058], [4.882, 5.428, 16.307], [0.648, 2.406, 18.131], [0.524, 6.071, 20.371], [10.021, 1.903, 16.447], [1.774, 6.074, 21.959], [7.03, 6.077, 21.96], [1.865, 0.74, 18.092], [1.648, 3.113, 16.436], [9.366, 9.316, 16.79], [9.611, 0.827, 20.855], [3.246, 9.579, 20.575], [2.922, 0.827, 22.39], [3.247, 6.078, 20.573], [0.521, 2.574, 20.373], [8.177, 0.825, 22.382], [4.362, 0.827, 20.866], [9.848, 0.835, 18.776], [8.443, 7.485, 17.182], [0.356, 9.652, 18.228], [5.688, 9.621, 18.268], [4.363, 4.329, 20.864], [9.815, 4.252, 18.532], [3.28, 4.181, 17.07], [6.784, 7.035, 16.124], [0.523, 9.572, 20.373], [8.494, 2.576, 20.567], [1.775, 2.576, 21.959], [2.92, 7.827, 22.388], [0.706, 5.841, 18.255], [0.601, 1.016, 10.917], [3.092, 7.859, 14.465], [0.56, 9.198, 14.893], [7.84, 2.511, 12.874], [5.636, 2.526, 18.363], [3.279, 8.625, 17.503], [8.304, 4.224, 18.003], [3.742, 0.87, 13.812], [9.683, 9.819, 15.333], [10.111, 1.578, 13.588], [6.587, 1.977, 11.165], [5.785, 6.222, 15.319], [3.432, 0.858, 17.727], [7.692, 5.608, 18.013], [2.179, 8.365, 11.579], [9.874, 4.46, 13.048]]}, "run_times": ["melt and quench of 2 cells with the learned potential PET-MAD, 64 runs (160 atoms): 1,995 to 9,053 s each on 4 vCPUs (AMD EPYC, Intel Xeon).", "r²SCAN relaxation, 128 runs (160 atoms): 138 to 1,126 s each on 16 vCPUs (AMD EPYC, Intel Xeon).", "HSE06 single point, 4 runs (160 atoms): 583 to 738 s each on 16 vCPUs (Intel Xeon)."]}